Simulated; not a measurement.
{"reaction": "Co(CO)2(NO)(NCMe) → Co(CO)(NO)(NCMe) + CO", "what": "Loss of CO from (acetonitrile)dicarbonyl(nitrosyl)cobalt as a neutral molecule, in the gas", "ligands": {"CO": "carbonyl", "NO": "nitrosyl", "NCMe": "acetonitrile"}, "about": "Each species is calculated as one uncharged molecule in vacuum, in its lowest form found, whatever its form in a real solid, liquid or vapour. Molecules are chosen to fill series, and some have never been made.", "series": ["Loss of CO from Co(CO)2(NO)Z (Z neutral) as a neutral molecule, in the gas"], "method": {"program": "The DFT code, in Gaussian basis sets, with all electrons and scalar relativity (X2C).", "structures": "Shapes, conformers and spins were searched with the learned potential OrbMol-v2. The lowest few of each spin were then relaxed in PBE0-D3(BJ), which also gave the harmonic vibrations. That used x2c-TZVPPall on C and H, and the energies' basis on other atoms.", "energies": "Single points on those structures, each with a search for lower electronic states, in x2c-TZVPPall (quadruple zeta from K on) with added diffuse functions, and with no counterpoise correction. Open shells are unrestricted, and so is a singlet where that lowers it. Each species has the spin that is lowest in ωB97M-V, which is the main method. ωB97M(2) is a double hybrid. Its second-order term can fail badly for a partly filled d shell, above all in the first row.", "thermal_terms": "An ideal gas at 1 bar, of rigid rotors with PBE0-D3(BJ)'s unscaled harmonic vibrations. The entropy of modes under about 100 cm⁻¹ is damped by Grimme's formula. Only one conformer counts, so entropies and free energies of floppy molecules are rough. All the methods share these terms, and the spin–orbit shift.", "charges_and_bond_orders": "Intrinsic charges and spin populations come from the DFT code's own form of intrinsic atomic orbitals, and bond orders are Wiberg–Mayer indices in similar orbitals.", "spin_orbit_coupling": "Only degenerate radicals' first-order lowering is counted, from their PBE0 orbitals, or for a free atom from the DFT code's built-in PBE atom."}, "check_against_measurements": "On 25 measured binding enthalpies of neutral ligands (mostly CO on transition metals, and amines and ethers on group 13), ωB97M-V is off by a mean of 13 kJ/mol (12%), and misses the marks that were set beforehand. Its changes between like molecules are 52% off, and 23 of the 27 clear ones have the right sign. The other methods' mean errors are PBE0-D3(BJ) 14% (a miss), r²SCAN-D4 17% (a miss), ωB97M(2) 27% (a miss), CCSD(T) 9.9% on 18. CCSD(T)'s leaves out 2 cases with a free Cu atom or opposed spins, withheld by a rule made after this check showed that such values can be far off.", "check_of_the_search": "Of 139 random reactions that were searched again, with 2.5 times the effort and other random starts, 0 of 263 species and 2 of 32 saddles came out over 4 kJ/mol lower. The largest fall in a barrier was 41 kJ/mol (13%). The reaction enthalpies moved by a mean of 0.1 kJ/mol (0.04%). That leaves out 1 whose repeat hadn't ended.", "doubts": ["Some of these results are doubtful; see the notes after them."], "products_less_reactants": {"enthalpy_at_298_K_kJ_per_mol": {"ωB97M-V": 101.5, "PBE0-D3(BJ)": 125.2, "r²SCAN-D4": 165.3, "ωB97M(2)": 190.1}, "agreement": "The 4 values agree on its sign. They span 89 kJ/mol, or 87% of ωB97M-V's.", "no_value": {"CCSD(T)": "A species has opposed spins, which this run wasn't set up to hold."}, "its_parts_kJ_per_mol": {"ωB97M-V electronic energy": 108.4, "spin–orbit shift": 0.0, "PBE0-D3(BJ) zero-point energy": -10.0, "heating to 298 K": 3.0}, "PBE0-D3(BJ)_entropy_at_298_K_J_per_mol_K": 166, "ωB97M-V_Gibbs_energy_at_1_bar_kJ_per_mol": {"298 K": 52, "500 K": 17, "700 K": -17}, "D3(BJ)_dispersion's_part_of_PBE0's_value_kJ_per_mol": 7.4}, "the_broken_bond_in_PBE0-D3(BJ)": {"ligand": "CO", "distances_Å": {"Co–C": 1.802}, "bond_order": 0.73, "relaxed_force_constant_N_per_m": 228, "ligand's_intrinsic_charge_e": -0.21, "ligand's_Bader_charge_e": -0.19, "electronic_energy_to_part_the_unrelaxed_fragments_kJ_per_mol": 164, "their_relaxation_afterwards_kJ_per_mol": {"the rest": -31, "the ligand": -1}}, "ceilings_on_the_rate": {"method": "A rough ceiling, as no path was searched: the equilibrium constant, times the rate at which the two products would rejoin if every collision of hard spheres 5 Å across did so, and at most kT/h. A barrier to rejoining, a change of spin or the need to line up makes the real rate lower, perhaps by powers of ten. It's the forward rate alone, in the high-pressure limit, so a small molecule at a reactor's pressure can be far slower, and a surface far faster. The rates aren't checked against measurements, and an error of 10 kJ/mol changes one 8-fold at 300 °C. The methods share their entropies, whose error can be tenfold too, and isn't in the spread.", "200 °C": {"log10_of_the_rate_per_s": {"ωB97M-V": 7.5, "PBE0-D3(BJ)": 4.9, "r²SCAN-D4": 0.4, "ωB97M(2)": -2.3}, "spread_across_methods_in_powers_of_ten": 9.8, "in_ωB97M-V": {"set_by": "the products' parting", "ΔH_kJ_per_mol": 100, "log10_of_the_prefactor_of_exp(−ΔH/RT)_per_s": 18.6}}, "300 °C": {"log10_of_the_rate_per_s": {"ωB97M-V": 9.4, "PBE0-D3(BJ)": 7.3, "r²SCAN-D4": 3.6, "ωB97M(2)": 1.4}, "spread_across_methods_in_powers_of_ten": 8.1, "in_ωB97M-V": {"set_by": "the products' parting", "ΔH_kJ_per_mol": 100, "log10_of_the_prefactor_of_exp(−ΔH/RT)_per_s": 18.5}}, "400 °C": {"log10_of_the_rate_per_s": {"ωB97M-V": 10.8, "PBE0-D3(BJ)": 8.9, "r²SCAN-D4": 5.8, "ωB97M(2)": 3.9}, "spread_across_methods_in_powers_of_ten": 6.9, "in_ωB97M-V": {"set_by": "the products' parting", "ΔH_kJ_per_mol": 99, "log10_of_the_prefactor_of_exp(−ΔH/RT)_per_s": 18.4}}}, "species": [{"species": "Co(CO)2(NO)(NCMe)", "name": "(acetonitrile)dicarbonyl(nitrosyl)cobalt", "formula": "C4H3CoN2O3", "spin": "singlet", "⟨S²⟩_in_ωB97M-V": 0.918, "starts_relaxed": {"by the learned potential": 32, "by DFT, until clearly higher": 2}, "in_PBE0-D3(BJ)": {"bonds_to_the_centre": [{"ligand": "CO", "count": 2, "distances_Å": {"Co–C": 1.802}, "bond_order": 0.73, "relaxed_force_constant_N_per_m": 228, "ligand's_intrinsic_charge_e": -0.21}, {"ligand": "NO", "count": 1, "distances_Å": {"Co–N": 1.682}, "bond_order": 0.93, "relaxed_force_constant_N_per_m": 296, "ligand's_intrinsic_charge_e": -0.38}, {"ligand": "NCMe", "count": 1, "distances_Å": {"Co–N": 1.956}, "bond_order": 0.28, "relaxed_force_constant_N_per_m": 117, "ligand's_intrinsic_charge_e": 0.05}], "angles_degrees": {"C–Co–C": [102], "C–Co–N": [102, 117], "N–Co–N": [114]}, "centre's_charge_e": {"intrinsic": 0.75, "Bader": 0.81}, "centre's_intrinsic_spin_population": 1.24, "dipole_moment_D": 7.27, "highest_filled_level_eV": -5.78, "orbital_gap_eV": 4.69, "zero_point_energy_kJ_per_mol": 185.8, "entropy_at_298_K_J_per_mol_K": 466, "strongest_harmonic_infrared_bands_[cm⁻¹,km/mol]": [[401, 38], [470, 41], [1864, 1109], [2097, 1144], [2145, 613]], "atoms_Å": "Co 0.000 0.000 0.000; C -0.415 -1.105 -1.362; O -0.615 -1.769 -2.265; C -0.716 1.558 -0.556; O -1.101 2.551 -0.956; N 1.605 0.032 0.500; O 2.742 0.089 0.750; C -2.793 -1.317 3.332; C -1.942 -0.895 2.244; N -1.265 -0.560 1.382; H -3.174 -2.321 3.141; H -3.635 -0.632 3.435; H -2.227 -1.324 4.264"}}, {"species": "Co(CO)(NO)(NCMe)", "name": "(acetonitrile)(carbonyl)(nitrosyl)cobalt", "formula": "C3H3CoN2O2", "spin": "singlet", "⟨S²⟩_in_ωB97M-V": 1.18, "starts_relaxed": {"by the learned potential": 32, "by DFT, until clearly higher": 1}, "in_PBE0-D3(BJ)": {"bonds_to_the_centre": [{"ligand": "CO", "count": 1, "distances_Å": {"Co–C": 1.77}, "bond_order": 0.91, "relaxed_force_constant_N_per_m": 269, "ligand's_intrinsic_charge_e": -0.25}, {"ligand": "NO", "count": 1, "distances_Å": {"Co–N": 1.685}, "bond_order": 0.95, "relaxed_force_constant_N_per_m": 280, "ligand's_intrinsic_charge_e": -0.45}, {"ligand": "NCMe", "count": 1, "distances_Å": {"Co–N": 1.923}, "bond_order": 0.32, "relaxed_force_constant_N_per_m": 129, "ligand's_intrinsic_charge_e": 0.04}], "angles_degrees": {"C–Co–N": [112, 119], "N–Co–N": [126]}, "centre's_charge_e": {"intrinsic": 0.65, "Bader": 0.78}, "centre's_intrinsic_spin_population": 1.46, "dipole_moment_D": 8.72, "highest_filled_level_eV": -5.42, "orbital_gap_eV": 3.81, "zero_point_energy_kJ_per_mol": 162.4, "entropy_at_298_K_J_per_mol_K": 435, "strongest_harmonic_infrared_bands_[cm⁻¹,km/mol]": [[469, 32], [535, 27], [1834, 862], [2095, 1115], [2389, 26]], "atoms_Å": "Co 0.000 0.000 0.000; C -0.820 0.167 -1.559; O -1.385 0.398 -2.526; N -0.243 1.163 1.194; O -0.490 2.074 1.894; C 3.471 -2.881 -0.108; C 2.351 -1.971 -0.102; N 1.465 -1.242 -0.102; H 3.934 -2.918 0.879; H 3.132 -3.881 -0.382; H 4.210 -2.547 -0.837"}}, {"species": "CO", "name": "carbon monoxide", "formula": "CO", "smiles": "[C-]#[O+]", "spin": "singlet"}], "notes_on_the_results": {"doubts": ["Without the double hybrid the functionals' values of the reaction energy still span 64 kJ/mol, and no CCSD(T) decides between them.", "In ωB97M-V, Co(CO)2(NO)(NCMe) is a mixture of spins (⟨S²⟩ is 0.92, against 0.00 for a pure singlet), and its energy isn't corrected for that.", "The DFT code warned of Co(CO)2(NO)(NCMe) in r²SCAN-D4 (changed spin), so that method's value is less sure.", "In ωB97M-V, Co(CO)(NO)(NCMe) is a mixture of spins (⟨S²⟩ is 1.18, against 0.00 for a pure singlet), and its energy isn't corrected for that."]}, "run_times": ["search over shapes, conformers and spins, with the learned potential OrbMol-v2, 3 runs (2 to 13 atoms): 11 to 93 s each on 4 vCPUs (AMD EPYC, Intel Xeon).", "PBE0-D3(BJ) relaxations and vibrations, in the DFT code (13 atoms): 964 s on 8 vCPUs (AMD EPYC).", "single points in four functionals, with PBE0's charges and bond orders, in the DFT code (13 atoms): 377 s on 8 vCPUs (AMD EPYC).", "PBE0-D3(BJ) relaxations and vibrations, in the DFT code, 2 runs (2 to 11 atoms): 6 to 599 s each on 4 vCPUs (AMD EPYC).", "single points in four functionals, with PBE0's charges and bond orders, in the DFT code, 2 runs (2 to 11 atoms): 9 to 525 s each on 4 vCPUs (AMD EPYC).", "CCSD(T) in a triple-zeta basis, and MP2 in a quadruple-zeta one, in the DFT code, 4 runs (11 to 13 atoms): 501 to 1,183 s each on 16 vCPUs (AMD EPYC, Intel Xeon).", "CCSD(T) in a triple-zeta basis, and MP2 in a quadruple-zeta one, in the DFT code (2 atoms): 3 s on 4 vCPUs (AMD EPYC).", "PBE0-D3(BJ) single points of the two unrelaxed fragments, in the DFT code (11 atoms): 76 s on 4 vCPUs (AMD EPYC)."]}